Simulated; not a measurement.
{"formula": "BaSrMgAsP", "space_group": "Cmc2_1", "property": "surface energy and band edges", "of": {"face": "(0 0 1)", "terminations": ["half a plane of Sr, with Mg at 1.18 Å beneath it as cut", "half a plane of Sr, with Ba at 1.29 Å beneath it as cut"]}, "method": {"name": "r²SCAN+rVV10 on a slab", "program": "dft"}, "notes": ["The cut leaves half of one plane on each side, and a face that ends in a whole plane can have very different values.", "The cut breaks 5.2 Sr–As (3.16 to 3.20 Å), 2.6 Ba–P (3.17 Å), 2.6 Mg–As (2.80 Å) and 1.3 Sr–P (2.99 Å) bonds per nm², for the two new faces together.", "The slab's two sides differ, so its energy and stress are their means, and any pair of numbers is in the order of the terminations.", "The slab is bare and stoichiometric. A learned potential (PET-OMat) chose its cut.", "The remaining notes are on the crystal's structure and ground state.", "The gap in r²SCAN+rVV10 is typically 20 to 30% too narrow, by our tests."], "caution": "Some of these results are doubtful; see the notes after them.", "structure": {"cell": {"a": 4.463, "b": 17.176, "c": 7.645}, "sites": [["Ba", "4a", 0, 0.2064, 0], ["Sr", "4a", 0, 0.0351, 0.3307], ["Mg", "4a", 0, 0.4073, 0.1768], ["As", "4a", 0, 0.442, 0.5344], ["P", "4a", 0, 0.1624, 0.5974]], "relaxed_in": "r²SCAN+rVV10", "starting_structure": "a calculated one from the Open Quantum Materials Database", "slab": {"atoms": 60, "thickness_A": 22.9, "surface_cell": {"a": 8.87, "b": 8.93, "gamma": 75.4}}}, "values": {"mean_surface_energy_J_per_m2": null, "ionisation_energy_eV": null, "electron_affinity_eV": null}, "ground_state": {"method": "r²SCAN+rVV10", "program": "dft", "energy_above_hull_meV_per_atom": 0, "magnetic_order": "none"}, "notes_on_the_results": {"notes": ["As cut, the slab has an electric field inside, from a polar cut or from charge that passes between its sides, and it wasn't relaxed. Another termination of this face needn't have one. Such a field tilts a slab's levels, and makes its energy depend on its thickness. So its figures are unreliable, and none is given as a value."], "on_the_method": {"known_error": "None applies, since it gives no value."}}, "run_times": {"this_property": ["The learned potential PET-OMat, first guess at the structure, which DFT may not use (10 atoms): 9 s on 4 vCPUs (AMD EPYC).", "The learned potential PET-OMat, screening and relaxations of candidate slabs, 5 runs (at most 128 atoms): from 28 s (1 face) to 3.9 min (13 faces) on 16 vCPUs, summing to 7.0 min.", "r²SCAN+rVV10 relaxation in a fixed cell, 7 runs (cell with vacuum): from 17 s (20 atoms, 12 k-points, 5 steps) to 7.9 min (80 atoms, 18 k-points, 7 steps) on 16 vCPUs (AMD EPYC), summing to 16 min.", "r²SCAN+rVV10 single point, 6 runs: from 10 s (10 atoms, 60 k-points) to 25 s (20 atoms, 15 k-points, cell with vacuum) on 4 vCPUs, summing to 1.7 min.", "r²SCAN+rVV10 single point, 21 runs: from 10 s (20 atoms, 36 k-points) to 4.9 min (80 atoms, 39 k-points, cell with vacuum) on 16 vCPUs (AMD EPYC), summing to 31 min.", "r²SCAN+rVV10 single point with band energies, 3 runs (cell with vacuum): from 53 s (30 atoms, 15 k-points, bands at 26 k-points) to 6.8 min (80 atoms, 39 k-points, bands at 15 k-points) on 16 vCPUs (AMD EPYC), summing to 11 min.", "r²SCAN+rVV10 single point with band energies, 2 runs (10 atoms, bands at 1 k-point): 8 s (36 k-points) and 10 s (48 k-points) on 4 vCPUs (Intel Xeon).", "HSE06 single point with band energies (10 atoms, 48 k-points, bands at 1 k-point): 34 s on 16 vCPUs (AMD EPYC).", "HSE06 single point, 3 runs (cell with vacuum): from 31 s (20 atoms, 6 k-points) to 4.6 min (60 atoms, 5 k-points) on 16 vCPUs (AMD EPYC), summing to 7.9 min.", "Together these used 20 vCPU-hours.", "These runs were for 6 cuts of its faces together."]}}